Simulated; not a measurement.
{"series": "XPS lines: 2 H at the O vacancy of amorphous In₂O₃ in a stack of amorphous HfO₂ on amorphous In₂O₃, by its depth at interface 1, amorphous In₂O₃ under amorphous HfO₂", "what_changes": "its depth, and with it the local bonds and strain, which differ from site to site. The atom with the hole differs too, as each member says", "about": "These values are gathered from the members' own records, and the series may have further members that aren't given here. A pair of members is compared in the methods that have both. The methods disagree on it if two put it in opposite orders, each by more than any stated margin, and it's otherwise too close to tell if one is within that margin. Signs are counted likewise. A percentage is null where the mean size is within the margin. Agreement between methods doesn't show that they're right.", "quantities": [{"quantity": "the change that the defect makes in an atom's In 3d binding energy, in eV, with the defect in charge +4", "methods_and_checks": ["XPS binding energies by ΔSCF in VASP 6.6.1, with plane waves to 420 eV and PAW potentials, in the screened hybrid HSE06, the meta-GGA r²SCAN and the GGA PBEsol, each self-consistent. A binding energy is the total energy with one core electron taken from one atom, less the ground state's, with the atoms held. The valence electrons relax about the hole. The hole is spherical and has no spin, and the other core electrons are frozen, so there are no multiplets, spin–orbit splittings, satellites or widths. The structures were relaxed beforehand in our DFT code's HSE06. The runs have the one k-point (¼, ¼, ¼). The electron leaves the cell, and the hole's periodic images are removed by this study's own solution of Komsa and Pasquarello's model, with the layers' calculated optical permittivities. That leaves a lone hole at its nearest interface, with the thick layer on each side going on for ever, and with any layer of under 8.5 Å between them as it is. No layer has free carriers. The defect has the lowest form that a search found near its site, from starts that were built by rule or proposed by learned potentials. It's named as it was built, and its bonds show what it became. Only a few of the added and near atoms have a hole. Most near ones were picked for a bond to an added atom or for the largest change of their potential in our DFT code, so they aren't typical. Each charge has the spin that a search for lower electronic states found in our DFT code, and keeps it with the hole. Of the charges that stayed at the defect, those given are up to three that HSE06 has lowest as the Fermi level crosses the upper half of the gap of amorphous In₂O₃, with the one at its top, and the neutral one of a bare O vacancy. None under −4 was tried, and those over +4 only for some impurities and added protons. The defect's own images are removed by that model too, with static permittivities, and its cell is lined up with the clean stack at the far atoms. Each binding energy is calculated as a difference from the same line in a gas. A shift uses no measured value. The valence edge of amorphous In₂O₃ is its bulk's, at the layer's middle in the clean stack, in each functional's own bands, and a crystal's includes spin–orbit coupling. Its distance from this cell's last filled level is our DFT code's, with r²SCAN's for PBEsol. A measurement from the Fermi level is higher by that level's height over the edge. Against measurements, this study's HSE06 values (r²SCAN's at metals) were off on average by 0.32 eV (28.4%) in 55 shifts of atoms at interfaces or defects (with the right sign in 50 of the 51 of 0.3 eV or more), 0.33 eV (12.1%) in 16 shifts between layers (with the right sign in 16 of the 16 of 0.3 eV or more) and 0.42 eV (42% of a typical shift of 1 eV) in 38 lines counted from another element's or from a metal's Fermi level. Our marks are 25% with nine right signs in ten for each of the first two groups, and 0.5 eV for the third. By those, the first misses. Without GeO₂'s values, whose miss led us to change Ge's PAW file, the first group was 0.29 eV (26.6%) off, and the first misses. 49 more measured values have no calculated one. A measured peak's assignment to a bonding is itself often inferred, and some were measured on another shell, as Ga's and Ge's 3d. Of the shifts in the first two groups, In's 2 were 0.20 eV (41%) off, too small. As a test of the frozen core, HSE06's shifts between gas molecules were set against all-electron ΔSCF in PySCF: In 3d was, in one shift, within 0.01 eV (1%). Each value is one atom's, in one small model, and atoms of one bonding differ by a few tenths of an eV in a glass. The core is frozen but for the hole."], "members": [{"member": "a vacancy of O, with 2 H (built at O237), 0.3 Å into the amorphous In₂O₃ from interface 1: In3, 3.6 Å from the defect's centre, with bonds to four O", "note": "With the defect in charge +4, the passivant has left the vacancy's neighbours, and bonds only to O197 and O220; O220 lies 1.5 Å from its own site in the clean stack; 32 bonds beyond the defect's own atoms have formed or broken, so the changes include a rearrangement of the stack.", "HSE06": 0.9, "PBEsol": 0.8}, {"member": "a vacancy of O, with 2 H (built at O86), 5.2 Å into the amorphous In₂O₃ from interface 1: In30, 2.1 Å from the defect's centre, with bonds to four O", "note": "With the defect in charge +4, the passivant has left the vacancy's neighbours, and bonds only to O220 and O85; 31 bonds beyond the defect's own atoms have formed or broken, so the changes include a rearrangement of the stack.", "r²SCAN": 0.6}]}, {"quantity": "the change that the defect makes in an atom's O 1s binding energy, in eV, with the defect in charge +4", "methods_and_checks": ["XPS binding energies by ΔSCF in VASP 6.6.1, with plane waves to 420 eV and PAW potentials, in the screened hybrid HSE06, the meta-GGA r²SCAN and the GGA PBEsol, each self-consistent. A binding energy is the total energy with one core electron taken from one atom, less the ground state's, with the atoms held. The valence electrons relax about the hole. The hole is spherical and has no spin, and the other core electrons are frozen, so there are no multiplets, spin–orbit splittings, satellites or widths. The structures were relaxed beforehand in our DFT code's HSE06. The runs have the one k-point (¼, ¼, ¼). The electron leaves the cell, and the hole's periodic images are removed by this study's own solution of Komsa and Pasquarello's model, with the layers' calculated optical permittivities. That leaves a lone hole at its nearest interface, with the thick layer on each side going on for ever, and with any layer of under 8.5 Å between them as it is. No layer has free carriers. The defect has the lowest form that a search found near its site, from starts that were built by rule or proposed by learned potentials. It's named as it was built, and its bonds show what it became. Only a few of the added and near atoms have a hole. Most near ones were picked for a bond to an added atom or for the largest change of their potential in our DFT code, so they aren't typical. Each charge has the spin that a search for lower electronic states found in our DFT code, and keeps it with the hole. Of the charges that stayed at the defect, those given are up to three that HSE06 has lowest as the Fermi level crosses the upper half of the gap of amorphous In₂O₃, with the one at its top, and the neutral one of a bare O vacancy. None under −4 was tried, and those over +4 only for some impurities and added protons. The defect's own images are removed by that model too, with static permittivities, and its cell is lined up with the clean stack at the far atoms. Each binding energy is calculated as a difference from the same line in a gas, and put on an absolute scale by the measured O 1s at 539.9 eV in H₂O (as given in Huang, J. Chem. Theory Comput., 20, 7990, 2024). A shift uses no measured value. The valence edge of amorphous In₂O₃ is its bulk's, at the layer's middle in the clean stack, in each functional's own bands, and a crystal's includes spin–orbit coupling. Its distance from this cell's last filled level is our DFT code's, with r²SCAN's for PBEsol. A measurement from the Fermi level is higher by that level's height over the edge. Against measurements, this study's HSE06 values (r²SCAN's at metals) were off on average by 0.32 eV (28.4%) in 55 shifts of atoms at interfaces or defects (with the right sign in 50 of the 51 of 0.3 eV or more), 0.33 eV (12.1%) in 16 shifts between layers (with the right sign in 16 of the 16 of 0.3 eV or more) and 0.42 eV (42% of a typical shift of 1 eV) in 38 lines counted from another element's or from a metal's Fermi level. Our marks are 25% with nine right signs in ten for each of the first two groups, and 0.5 eV for the third. By those, the first misses. Without GeO₂'s values, whose miss led us to change Ge's PAW file, the first group was 0.29 eV (26.6%) off, and the first misses. 49 more measured values have no calculated one. A measured peak's assignment to a bonding is itself often inferred, and some were measured on another shell, as Ga's and Ge's 3d. Of the shifts in the first two groups, O's 12 were 0.50 eV (32.1%) off. As a test of the frozen core, HSE06's shifts between gas molecules were set against all-electron ΔSCF in PySCF: O 1s was, on average over 15 shifts, 0.02 eV (1%) off. Each value is one atom's, in one small model, and atoms of one bonding differ by a few tenths of an eV in a glass. The core is frozen but for the hole."], "members": [{"member": "a vacancy of O, with 2 H (built at O237), 0.3 Å into the amorphous In₂O₃ from interface 1: O197, bonded to the added H, with bonds to two Hf and one H", "note": "With the defect in charge +4, the passivant has left the vacancy's neighbours, and bonds only to O197 and O220; O220 lies 1.5 Å from its own site in the clean stack; 32 bonds beyond the defect's own atoms have formed or broken, so the changes include a rearrangement of the stack."}, {"member": "a vacancy of O, with 2 H (built at O237), 0.3 Å into the amorphous In₂O₃ from interface 1: O220, bonded to the added H, with bonds to two In and one H", "note": "With the defect in charge +4, the passivant has left the vacancy's neighbours, and bonds only to O197 and O220; O220 lies 1.5 Å from its own site in the clean stack; 32 bonds beyond the defect's own atoms have formed or broken, so the changes include a rearrangement of the stack."}, {"member": "a vacancy of O, with 2 H (built at O86), 5.2 Å into the amorphous In₂O₃ from interface 1: O220, bonded to the added H, with bonds to three In and one H", "note": "With the defect in charge +4, the passivant has left the vacancy's neighbours, and bonds only to O220 and O85; 31 bonds beyond the defect's own atoms have formed or broken, so the changes include a rearrangement of the stack."}, {"member": "a vacancy of O, with 2 H (built at O86), 5.2 Å into the amorphous In₂O₃ from interface 1: O85, bonded to the added H, with bonds to two In and one H", "note": "With the defect in charge +4, the passivant has left the vacancy's neighbours, and bonds only to O220 and O85; 31 bonds beyond the defect's own atoms have formed or broken, so the changes include a rearrangement of the stack."}]}]}